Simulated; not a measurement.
{"series": "Core levels after adsorption of BF3 on hydroxylated SiO₂", "what_changes": "its form and face", "about": "These values are gathered from the members' own records, and the series may have further members that aren't given here. A pair of members is compared in the methods that have both. The methods disagree on it if two put it in opposite orders, each by more than any stated margin, and it's otherwise too close to tell if one is within that margin. Signs are counted likewise. A percentage is null where the mean size is within the margin. Agreement between methods doesn't show that they're right.", "quantities": [{"quantity": "B 1s binding energy from the clean face's vacuum level, in eV", "methods_and_checks": ["Plane-wave PAW DFT in VASP 6.6.1, as the difference of total energies with and without a core hole, corrected on a surface for the hole's periodic images. Each functional takes the same structure, which r²SCAN+rVV10 in our DFT code relaxed, mostly from a learned potential's proposal. Each element's binding energies are tied to one measured line, so the functionals' agreement on their size shows little, and it's their changes between members that test them. The runs have a frozen core, and on our test molecules r²SCAN's 2p shifts of Al, Si, P and S were on average 6 to 7% larger than all-electron PySCF's, by up to 0.6 eV, and some metals' were off by as large a share or more. A small shift whose initial- and final-state parts nearly cancel can be off by a larger one. A member with unlike atoms of an element gives the sort that its note names. Unless the quantity names an element, that atom can be of another element from one member to the next, as the one that binds comes first. Outside metals each face has its own zero, its vacuum level, so a change of binding energy between faces includes that of their potentials, and spectra wouldn't show it as it stands. Members can differ in their site and coverage, and their own records have the known errors."], "members": [{"member": "α-quartz SiO₂(0001) with 9.7 geminal silanols per nm²", "note": "1s of B in BF3, bonded to 3 F, and to O of the surface; its sort is unchecked against measurements", "r²SCAN": 200.29, "HSE06": 200.21, "PBEsol": 200.13}, {"member": "α-cristobalite SiO₂(101) with 4.9 single silanols per nm²", "note": "1s of B in BF3, bonded to 3 F, and to O of the surface; its sort is unchecked against measurements", "r²SCAN": 200.7, "HSE06": 200.63, "PBEsol": 200.53}, {"member": "amorphous SiO₂ with 4.1 OH per nm²", "note": "1s of B in BF3, bonded to 3 F, and to O of the surface; its sort is unchecked against measurements", "r²SCAN": 200.7, "HSE06": 200.62, "PBEsol": 200.56}], "agreement": {"margin": 0.1, "all methods": {"on_each_member's_sign": {"agree": 3, "disagree": 0}, "on_each_pair's_order": {"agree": 2, "disagree": 0, "too_close_to_tell": 1}}, "HSE06 against r²SCAN": {"on_each_member's_sign": {"agree": 3, "disagree": 0}, "on_each_pair's_order": {"agree": 2, "disagree": 0, "too_close_to_tell": 1}, "mean_difference": -0.0767, "mean_absolute_difference_as_percent_of_the_mean_size": 0.0, "mean_absolute_difference_in_changes_between_members_as_percent_of_their_mean_size": 2.4}, "PBEsol against r²SCAN": {"on_each_member's_sign": {"agree": 3, "disagree": 0}, "on_each_pair's_order": {"agree": 2, "disagree": 0, "too_close_to_tell": 1}, "mean_difference": -0.157, "mean_absolute_difference_as_percent_of_the_mean_size": 0.1, "mean_absolute_difference_in_changes_between_members_as_percent_of_their_mean_size": 7.3}}}, {"quantity": "shift from free BF3's B bonded to 3 F, in eV", "methods_and_checks": ["Plane-wave PAW DFT in VASP 6.6.1, as the difference of total energies with and without a core hole, corrected on a surface for the hole's periodic images. Each functional takes the same structure, which r²SCAN+rVV10 in our DFT code relaxed, mostly from a learned potential's proposal. Each element's binding energies are tied to one measured line, so the functionals' agreement on their size shows little, and it's their changes between members that test them. The runs have a frozen core, and on our test molecules r²SCAN's 2p shifts of Al, Si, P and S were on average 6 to 7% larger than all-electron PySCF's, by up to 0.6 eV, and some metals' were off by as large a share or more. A small shift whose initial- and final-state parts nearly cancel can be off by a larger one. A member with unlike atoms of an element gives the sort that its note names. Unless the quantity names an element, that atom can be of another element from one member to the next, as the one that binds comes first. Outside metals each face has its own zero, its vacuum level, so a change of binding energy between faces includes that of their potentials, and spectra wouldn't show it as it stands. Members can differ in their site and coverage, and their own records have the known errors."], "members": [{"member": "α-quartz SiO₂(0001) with 9.7 geminal silanols per nm²", "note": "1s of B in BF3, bonded to 3 F, and to O of the surface; counted from free BF3's B bonded to 3 F; its sort is unchecked against measurements", "r²SCAN": -2.62, "HSE06": -2.65, "PBEsol": -2.61}, {"member": "α-cristobalite SiO₂(101) with 4.9 single silanols per nm²", "note": "1s of B in BF3, bonded to 3 F, and to O of the surface; counted from free BF3's B bonded to 3 F; its sort is unchecked against measurements", "r²SCAN": -2.21, "HSE06": -2.23, "PBEsol": -2.22}, {"member": "amorphous SiO₂ with 4.1 OH per nm²", "note": "1s of B in BF3, bonded to 3 F, and to O of the surface; counted from free BF3's B bonded to 3 F; its sort is unchecked against measurements", "r²SCAN": -2.21, "HSE06": -2.24, "PBEsol": -2.19}], "agreement": {"margin": 0.1, "all methods": {"on_each_member's_sign": {"agree": 3, "disagree": 0}, "on_each_pair's_order": {"agree": 2, "disagree": 0, "too_close_to_tell": 1}}, "HSE06 against r²SCAN": {"on_each_member's_sign": {"agree": 3, "disagree": 0}, "on_each_pair's_order": {"agree": 2, "disagree": 0, "too_close_to_tell": 1}, "mean_difference": -0.0267, "mean_absolute_difference_as_percent_of_the_mean_size": 1.1, "mean_absolute_difference_in_changes_between_members_as_percent_of_their_mean_size": 2.4}, "PBEsol against r²SCAN": {"on_each_member's_sign": {"agree": 3, "disagree": 0}, "on_each_pair's_order": {"agree": 2, "disagree": 0, "too_close_to_tell": 1}, "mean_difference": 0.00667, "mean_absolute_difference_as_percent_of_the_mean_size": 0.6, "mean_absolute_difference_in_changes_between_members_as_percent_of_their_mean_size": 7.3}}}, {"quantity": "F 1s binding energy from the clean face's vacuum level, in eV", "methods_and_checks": ["Plane-wave PAW DFT in VASP 6.6.1, as the difference of total energies with and without a core hole, corrected on a surface for the hole's periodic images. Each functional takes the same structure, which r²SCAN+rVV10 in our DFT code relaxed, mostly from a learned potential's proposal. Each element's binding energies are tied to one measured line, so the functionals' agreement on their size shows little, and it's their changes between members that test them. The runs have a frozen core, and on our test molecules r²SCAN's 2p shifts of Al, Si, P and S were on average 6 to 7% larger than all-electron PySCF's, by up to 0.6 eV, and some metals' were off by as large a share or more. A small shift whose initial- and final-state parts nearly cancel can be off by a larger one. A member with unlike atoms of an element gives the sort that its note names. Unless the quantity names an element, that atom can be of another element from one member to the next, as the one that binds comes first. Outside metals each face has its own zero, its vacuum level, so a change of binding energy between faces includes that of their potentials, and spectra wouldn't show it as it stands. Members can differ in their site and coverage, and their own records have the known errors."], "members": [{"member": "α-quartz SiO₂(0001) with 9.7 geminal silanols per nm²", "note": "1s of F in BF3, bonded to B; its sort is unchecked against measurements", "r²SCAN": 691.91, "HSE06": 691.88, "PBEsol": 691.85}, {"member": "α-cristobalite SiO₂(101) with 4.9 single silanols per nm²", "note": "1s of F in BF3, bonded to B; the mean of 1 at 692.20 and 2 at 692.33 in r²SCAN; its sort is unchecked against measurements", "r²SCAN": 692.29, "HSE06": 692.26, "PBEsol": 692.23}, {"member": "amorphous SiO₂ with 4.1 OH per nm²", "note": "1s of F in BF3, bonded to B; the mean of 2 at 692.26 and 1 at 692.41 in r²SCAN; its sort is unchecked against measurements", "r²SCAN": 692.31, "HSE06": 692.27, "PBEsol": 692.26}], "agreement": {"margin": 0.1, "all methods": {"on_each_member's_sign": {"agree": 3, "disagree": 0}, "on_each_pair's_order": {"agree": 2, "disagree": 0, "too_close_to_tell": 1}}, "HSE06 against r²SCAN": {"on_each_member's_sign": {"agree": 3, "disagree": 0}, "on_each_pair's_order": {"agree": 2, "disagree": 0, "too_close_to_tell": 1}, "mean_difference": -0.0333, "mean_absolute_difference_as_percent_of_the_mean_size": 0.0, "mean_absolute_difference_in_changes_between_members_as_percent_of_their_mean_size": 2.5}, "PBEsol against r²SCAN": {"on_each_member's_sign": {"agree": 3, "disagree": 0}, "on_each_pair's_order": {"agree": 2, "disagree": 0, "too_close_to_tell": 1}, "mean_difference": -0.0567, "mean_absolute_difference_as_percent_of_the_mean_size": 0.0, "mean_absolute_difference_in_changes_between_members_as_percent_of_their_mean_size": 2.5}}}, {"quantity": "shift from free BF3's F bonded to B, in eV", "methods_and_checks": ["Plane-wave PAW DFT in VASP 6.6.1, as the difference of total energies with and without a core hole, corrected on a surface for the hole's periodic images. Each functional takes the same structure, which r²SCAN+rVV10 in our DFT code relaxed, mostly from a learned potential's proposal. Each element's binding energies are tied to one measured line, so the functionals' agreement on their size shows little, and it's their changes between members that test them. The runs have a frozen core, and on our test molecules r²SCAN's 2p shifts of Al, Si, P and S were on average 6 to 7% larger than all-electron PySCF's, by up to 0.6 eV, and some metals' were off by as large a share or more. A small shift whose initial- and final-state parts nearly cancel can be off by a larger one. A member with unlike atoms of an element gives the sort that its note names. Unless the quantity names an element, that atom can be of another element from one member to the next, as the one that binds comes first. Outside metals each face has its own zero, its vacuum level, so a change of binding energy between faces includes that of their potentials, and spectra wouldn't show it as it stands. Members can differ in their site and coverage, and their own records have the known errors."], "members": [{"member": "α-quartz SiO₂(0001) with 9.7 geminal silanols per nm²", "note": "1s of F in BF3, bonded to B; counted from free BF3's F bonded to B; its sort is unchecked against measurements", "r²SCAN": -2.89, "HSE06": -2.93, "PBEsol": -2.93}, {"member": "α-cristobalite SiO₂(101) with 4.9 single silanols per nm²", "note": "1s of F in BF3, bonded to B; the mean of 1 at -2.61 and 2 at -2.48 in r²SCAN; counted from free BF3's F bonded to B; its sort is unchecked against measurements", "r²SCAN": -2.52, "HSE06": -2.56, "PBEsol": -2.55}, {"member": "amorphous SiO₂ with 4.1 OH per nm²", "note": "1s of F in BF3, bonded to B; the mean of 2 at -2.55 and 1 at -2.40 in r²SCAN; counted from free BF3's F bonded to B; its sort is unchecked against measurements", "r²SCAN": -2.5, "HSE06": -2.54, "PBEsol": -2.53}], "agreement": {"margin": 0.1, "all methods": {"on_each_member's_sign": {"agree": 3, "disagree": 0}, "on_each_pair's_order": {"agree": 2, "disagree": 0, "too_close_to_tell": 1}}, "HSE06 against r²SCAN": {"on_each_member's_sign": {"agree": 3, "disagree": 0}, "on_each_pair's_order": {"agree": 2, "disagree": 0, "too_close_to_tell": 1}, "mean_difference": -0.04, "mean_absolute_difference_as_percent_of_the_mean_size": 1.5, "mean_absolute_difference_in_changes_between_members_as_percent_of_their_mean_size": 0.0}, "PBEsol against r²SCAN": {"on_each_member's_sign": {"agree": 3, "disagree": 0}, "on_each_pair's_order": {"agree": 2, "disagree": 0, "too_close_to_tell": 1}, "mean_difference": -0.0333, "mean_absolute_difference_as_percent_of_the_mean_size": 1.3, "mean_absolute_difference_in_changes_between_members_as_percent_of_their_mean_size": 2.6}}}, {"quantity": "shift from the substrate's own line, of a surface atom that the species has changed, in eV", "methods_and_checks": ["Plane-wave PAW DFT in VASP 6.6.1, as the difference of total energies with and without a core hole, corrected on a surface for the hole's periodic images. Each functional takes the same structure, which r²SCAN+rVV10 in our DFT code relaxed, mostly from a learned potential's proposal. Each element's binding energies are tied to one measured line, so the functionals' agreement on their size shows little, and it's their changes between members that test them. The runs have a frozen core, and on our test molecules r²SCAN's 2p shifts of Al, Si, P and S were on average 6 to 7% larger than all-electron PySCF's, by up to 0.6 eV, and some metals' were off by as large a share or more. A small shift whose initial- and final-state parts nearly cancel can be off by a larger one. A member with unlike atoms of an element gives the sort that its note names. Unless the quantity names an element, that atom can be of another element from one member to the next, as the one that binds comes first. Outside metals each face has its own zero, its vacuum level, so a change of binding energy between faces includes that of their potentials, and spectra wouldn't show it as it stands. Members can differ in their site and coverage, and their own records have the known errors."], "members": [{"member": "α-quartz SiO₂(0001) with 9.7 geminal silanols per nm²", "note": "1s of surface O bonded to H and Si, and to B of the species; its sort is unchecked against measurements", "r²SCAN": 1.47, "HSE06": 1.51, "PBEsol": 1.42}, {"member": "α-cristobalite SiO₂(101) with 4.9 single silanols per nm²", "note": "1s of surface O bonded to H and Si, and to B of the species; its sort is unchecked against measurements", "r²SCAN": 2.25, "HSE06": 2.29, "PBEsol": 2.18}, {"member": "amorphous SiO₂ with 4.1 OH per nm²", "note": "1s of surface O bonded to H and Si, and to B of the species; its sort is unchecked against measurements", "r²SCAN": 1.61, "HSE06": 1.67, "PBEsol": 1.6}], "agreement": {"margin": 0.1, "all methods": {"on_each_member's_sign": {"agree": 3, "disagree": 0}, "on_each_pair's_order": {"agree": 3, "disagree": 0}}, "HSE06 against r²SCAN": {"on_each_member's_sign": {"agree": 3, "disagree": 0}, "on_each_pair's_order": {"agree": 3, "disagree": 0}, "mean_difference": 0.0467, "mean_absolute_difference_as_percent_of_the_mean_size": 2.6, "mean_absolute_difference_in_changes_between_members_as_percent_of_their_mean_size": 2.6}, "PBEsol against r²SCAN": {"on_each_member's_sign": {"agree": 3, "disagree": 0}, "on_each_pair's_order": {"agree": 3, "disagree": 0}, "mean_difference": -0.0433, "mean_absolute_difference_as_percent_of_the_mean_size": 2.4, "mean_absolute_difference_in_changes_between_members_as_percent_of_their_mean_size": 7.7}}}]}